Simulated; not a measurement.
{"property": "how strain changes a point defect's energies", "host": "θ-phase CuAl2", "formula": "CuAl2", "defect": "Fe on a site of Cu", "symbol": "Fe_Cu", "method": "Plane-wave PAW DFT, in a supercell of 96 sites with 6×6×6 k-points, Methfessel–Paxton smearing of 0.2 eV and the defect's own symmetry, at 0 K and without vibrations, dispersion or spin–orbit coupling. It started on that site and was rattled and relaxed, and no other site was searched. PBEsol relaxed the atoms to 0.005 eV/Å without strain, and to 0.01 at each strain of the series. r²SCAN and RPBE each moved the atoms again, without strain. Each method has its own lattice and elastic constants, and its cutoff's middle is 390 eV in PBEsol, 570 eV in r²SCAN and 390 eV in RPBE. Each relaxed cell was searched for lower electronic states of that symmetry. A strained one starts from the unstrained structure and magnetic order, so another form may come lower under strain. Dipoles come from the stress less the perfect supercell's, averaged over the defect's own symmetry.", "known_error": "On about 4×4×4 k-points the main method (PBEsol, or RPBE in Fe, Co and Ni) missed 63 measured volumes of solutes and vacancies in elemental metals by just over 25% of their mean size on average, with every clear sign right, which narrowly fails a mark that was set beforehand. It was worst in iron and for both vacancies that were checked, whose contractions came out about twice the measured ones. No compound was checked. The series' departures from straight lines depend on the k-mesh, and are unsure.", "definitions": "Strain and stress are positive in tension. The conventional cell's a lies along x and its b in the plane of x and y, and tensors are listed as xx, yy, zz, yz, xz and xy. The elastic dipole is minus the formation energy's slope in the strain, with the atoms' chemical potentials fixed. The relaxation volume is that energy's slope in the pressure, where 1 Å³ is 6.24 meV/GPa. It's the crystal's change of volume at a fixed number of sites. An atom's listed neighbours are only its nearest, and may leave out bonds that are over about a tenth longer. Under biaxial strain the crystal is a film on the named plane with a free face, and under uniaxial stress a bar along the named direction with free sides, both by linear elasticity.", "notes": ["In this host the slopes under biaxial strain or uniaxial stress may depend on the k-mesh. In three of eight repeats on a finer k-mesh in non-cubic metals, a single defect's slope under biaxial strain or uniaxial stress moved by 12 to 17%, while its volume held."], "host_crystal": {"space_group": "I4/mcm", "a_b_c_Å": {"PBEsol": [5.999, 5.999, 4.818], "r²SCAN": [6.0, 6.0, 4.801], "RPBE": [6.107, 6.107, 4.913]}, "volume_per_atom_Å3": {"PBEsol": 14.45, "r²SCAN": 14.4, "RPBE": 15.27}, "bulk_modulus_GPa": {"PBEsol": 109, "r²SCAN": 114, "RPBE": 94}, "elastic_constants_in_PBEsol_GPa": {"C11": 186, "C12": 78, "C13": 65, "C33": 194, "C44": 33, "C66": 54}}, "structure_in_PBEsol": {"point_group_within_0.04_Å": "422", "in_words": "One Fe has 2 Cu at 2.45 Å and 8 Al at 2.47 Å, and lies on a site of Cu, which in the perfect crystal has 10 neighbours at a mean 2.53 Å.", "nearest_atoms_Å": ["Fe 0.00 0.00 0.00", "Cu 0.00 0.00 2.45", "Cu 0.00 0.00 -2.45", "Al 1.98 -0.92 1.16", "Al 1.98 0.92 -1.16", "Al 0.92 1.98 1.16", "Al -1.98 0.92 1.16", "Al -0.92 -1.98 1.16", "Al 0.92 -1.98 -1.16", "Al -0.92 1.98 -1.16", "Al -1.98 -0.92 -1.16"]}, "change_in_the_cell's_moment_μB": {"PBEsol": 0.0, "r²SCAN": 1.6, "RPBE": 0.0}, "guest's_moment_μB": {"PBEsol": 0.0, "r²SCAN": 1.4, "RPBE": 0.0}, "Bader_charges_and_volumes_in_PBEsol": "Fe -2.91 e and 22.8 Å³; the perfect host's Al +0.90 e and 11.9 Å³; the perfect host's Cu -1.81 e and 19.5 Å³", "elastic_dipole_eV": {"PBEsol": [-1.3, -1.3, -3.9, 0.0, 0.0, 0.0], "r²SCAN": [-0.3, -0.3, -2.9, 0.0, 0.0, 0.0], "RPBE": [-1.2, -1.2, -3.6, 0.0, 0.0, 0.0]}, "relaxation_volume_Å3": {"PBEsol": -3.2, "r²SCAN": -1.7, "RPBE": -3.5}, "slopes_of_the_formation_energy": {"meV_per_%_of_biaxial_strain": {"(0 0 1)": {"PBEsol": -1, "r²SCAN": -13, "RPBE": 1}}, "meV_per_%_of_strain_under_uniaxial_stress": {"[1 0 0]": {"PBEsol": 0, "r²SCAN": -4, "RPBE": 0}}}, "agreement_of_the_methods": "Each of the defect's volumes and slopes has 3 methods. Of the 2 that aren't close to zero, they differ on the sign of 1 (the biaxial slope for the defect on (0 0 1)), and their range is a median 81% of the largest size.", "series_in_PBEsol": {"hydrostatic_pressure": {"volume_change_%": [-1.5, 0.0, 1.5], "pressure_GPa": [1.69, 0.0, -1.58], "defect": {"change_in_formation_energy_meV": [-32, 0, 32], "mean_distance_from_Fe_to_its_2_nearest_Cu_Å": [2.438, 2.451, 2.464]}}, "biaxial_strain_on_(0 0 1)": {"strain_%": [-2.0, -1.0, 0.0, 1.0, 2.0], "stress_GPa": [-4.53, -2.26, 0.0, 2.13, 4.16], "volume_change_per_unit_strain": 1.33, "defect": {"change_in_formation_energy_meV": [-2, 0, 0, -4, -15], "mean_distance_from_Fe_to_its_2_nearest_Cu_Å": [2.481, 2.467, 2.451, 2.433, 2.417]}}, "uniaxial_stress_along_[1 0 0]": {"strain_%": [-1.0, 0.0, 1.0], "stress_GPa": [-1.43, 0.0, 1.45], "volume_change_per_unit_strain": 0.44, "defect": {"change_in_formation_energy_meV": [0.0, 0, -2], "mean_distance_from_Fe_to_its_2_nearest_Cu_Å": [2.456, 2.451, 2.445]}}}, "run_times": ["PBEsol relaxation, in the DFT code (96 atoms): 76 s on 32 vCPUs (Intel Xeon).", "PBEsol relaxation and search for lower states of the perfect supercell, in the DFT code (96 atoms): 37 s on 32 vCPUs (AMD EPYC).", "PBEsol relaxation and search for lower states, in the DFT code (96 atoms): 599 s on 32 vCPUs (Intel Xeon).", "PBEsol relaxations and searches for lower states under strain of the perfect supercell, in the DFT code, 3 runs (96 atoms): 70 to 139 s each on 32 vCPUs (AMD EPYC).", "PBEsol relaxations and searches for lower states under strain, in the DFT code, 3 runs (96 atoms): 497 to 1,875 s each on 32 vCPUs (AMD EPYC, Intel Xeon).", "r²SCAN relaxation and search for lower states of the perfect supercell, in the DFT code (96 atoms): 87 s on 32 vCPUs (AMD EPYC).", "r²SCAN relaxation and search for lower states, in the DFT code (96 atoms): 771 s on 32 vCPUs (Intel Xeon).", "RPBE relaxation and search for lower states of the perfect supercell, in the DFT code (96 atoms): 33 s on 32 vCPUs (AMD EPYC).", "RPBE relaxation and search for lower states, in the DFT code (96 atoms): 504 s on 32 vCPUs (Intel Xeon)."]}